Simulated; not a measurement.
{"formula": "CaLa2Rh4Ga3", "space_group": "P-4m2", "property": "relaxed structure and formation energy", "method": {"name": "r²SCAN", "program": "dft", "known_error": "On alloys and other crystals with few anions or none in our tests, it missed measured formation enthalpies by 0.05 eV per atom and volumes by 1.5% on average. Its competing phases and elements may have used any of our builds. Put on one zero, their energies agreed within 0.13 meV per atom in nine of ten, but about one magnetic run in fifty ended in another state."}, "notes": ["A learned potential took the relaxation's first steps, and DFT finished it. No distortion of lower symmetry was looked for, except any that an order of spins or orbitals brings, so the crystal may be unstable against one.", "The hull is built from a list of measured and predicted phases of these elements, in the same method. Most of those were relaxed by a learned potential and then loosely by DFT, which in a few left the potential's cell as it was.", "In our tests the cohesive energies of 22 transition metals missed by 0.4 eV per atom on average, and a compound carries its elements' errors in proportion.", "The states at the Fermi level are averaged over about 0.1 eV.", "A label such as Rh1 counts that element's sites, in the structure's order.", "Our list of phases has no other structure of this formula, so none was compared."], "structure": {"cell": {"a": 4.309, "c": 10.765}, "sites": [["Ca", "1a", 0, 0, 0], ["La", "2g", 0, 0.5, 0.2732], ["Rh", "1c", 0.5, 0.5, 0.5], ["Rh", "1d", 0, 0, 0.5], ["Rh", "2g", 0, 0.5, 0.8459], ["Ga", "1b", 0.5, 0.5, 0], ["Ga", "2g", 0, 0.5, 0.6134]], "relaxed_in": "r²SCAN", "before_relaxation": {"source": "a calculated one from the Alexandria database", "space_group": "P-4m2", "cell": {"a": 4.327, "c": 10.89}, "sites": [["Ca", "1a", 0, 0, 0], ["La", "2g", 0, 0.5, 0.274], ["Rh", "1c", 0.5, 0.5, 0.5], ["Rh", "1d", 0, 0, 0.5], ["Rh", "2g", 0, 0.5, 0.8445], ["Ga", "1b", 0.5, 0.5, 0], ["Ga", "2g", 0, 0.5, 0.6143]]}}, "values": {"formation_energy_eV_per_atom": -0.786, "energy_above_hull_meV_per_atom": 60, "cohesive_energy_eV_per_atom": 4.81, "band_gap_eV": 0.0, "states_at_fermi_level_per_eV_per_atom": 0.46, "unenhanced_sommerfeld_coefficient_mJ_per_K2_per_mol_of_atoms": 1.09, "density_g_per_cm3": 7.8, "volume_Å3_per_atom": 19.99, "magnetic_order": "none", "dimensions_of_bonding": 3, "is_polar": false, "nearest_neighbours_Å": {"Rh–Ga": 2.48, "Ca–Rh": 2.72, "La–Rh": 3.26}, "neighbours": {"Ca": "4 Rh at 2.72 Å, 4 Ga at 3.05 Å and 4 La at 3.65 Å [distorted cuboctahedron]", "La": "8 Rh (4 at 3.26 and 4 at 3.31 Å), 7 Ga (4 at 3.28, 2 at 3.65 and 1 at 3.66 Å) and 2 Ca at 3.65 Å", "Rh1 and Rh2": "4 Ga at 2.48 Å, 4 Rh at 3.05 Å and 4 La at 3.26 Å [distorted cuboctahedron]", "Rh3": "3 Ga (1 at 2.50 and 2 at 2.72 Å), 2 Ca at 2.72 Å and 4 La at 3.31 Å", "Ga1": "4 Rh at 2.72 Å, 4 Ca at 3.05 Å and 4 La at 3.65 Å [distorted cuboctahedron]", "Ga2": "5 Rh (4 at 2.48 and 1 at 2.50 Å) and 4 La at 3.28 Å"}, "shortest_distances_of_other_pairs_Å": {"Ga–Ga": 3.9}, "lowest_mixture_of_other_formulas": [{"formula": "CaRhGa", "space_group": "P4/nmm", "share_of_atoms": 0.3, "formation_energy_eV_per_atom": -0.764, "structure_is_from": "Alexandria"}, {"formula": "La2Rh3Ga", "space_group": "R-3m", "share_of_atoms": 0.3, "formation_energy_eV_per_atom": -0.864, "structure_is_from": "Alexandria"}, {"formula": "LaRh2Ga2", "space_group": "I4/mmm", "share_of_atoms": 0.25, "formation_energy_eV_per_atom": -0.9, "structure_is_from": "OQMD"}, {"formula": "LaRhGa", "space_group": "Pnma", "share_of_atoms": 0.15, "formation_energy_eV_per_atom": -0.883, "structure_is_by_analogy": true}], "energy_above_that_mixture_meV_per_atom": 60}, "notes_on_the_results": {"notes": ["The formation energy is relative to fcc Ca, double hcp La, fcc Rh and α-Ga.", "No lower state came from starting with parallel or opposed spins."]}, "run_times": {"relaxation_and_ground_state": ["The learned potential PET-MAD, first guess at the structure, which DFT may not use (10 atoms): 11 s on 4 vCPUs (AMD EPYC).", "r²SCAN single point, 9 runs (10 atoms): from 15 s (192 k-points, light settings) to 47 s (192 k-points, spin-polarised, light settings) on 4 vCPUs (AMD EPYC), summing to 4.2 min.", "r²SCAN single point, 3 runs (20 atoms, spin-polarised, light settings): from 22 s (98 k-points) to 31 s (96 k-points) on 16 vCPUs (AMD EPYC), summing to 75 s.", "r²SCAN relaxation (10 atoms, 196 k-points, 5 steps): 15 s on 16 vCPUs (AMD EPYC).", "r²SCAN single point with band energies (10 atoms, 256 k-points, bands at 121 k-points): 16 s on 16 vCPUs (AMD EPYC).", "Together these used 46 vCPU-minutes."]}}